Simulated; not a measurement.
{"formula": "C12H12ClNO3", "space_group": "P-1", "property": "refractive index and optical absorption", "method": {"name": "r²SCAN+rVV10 by independent particles, moved to HSE06's gap, without excitons, local fields, phonons or spin–orbit coupling", "program": "dft", "known_error": "In our tests on three crystals of molecules or rare-gas atoms the refractive index was 6 to 9% too high, partly because their relaxed cells are denser than the measured ones."}, "notes": ["Local fields, which are strong in a molecule or a molecular ion, would lower the index most along its bonds, and can halve the birefringence, though they hardly changed a carbonate's.", "The onsets rest on HSE06's gap, which is too narrow in such crystals, and leave out excitons, which lower a real edge and so take back much of that error, or reverse it. In our two tests, that gap lay 0.3 and 0.4 eV above the measured edge of absorption.", "Coordinates of k are in the reciprocal axes of the conventional cell.", "The remaining notes are on the crystal's structure and ground state.", "In a crystal of molecules, the gap in r²SCAN+rVV10 was typically 35 to 45% narrower than by G₀W₀ in our tests."], "values": {"refractive_index_at_long_wavelengths": 1.8, "electronic_permittivity": 3.26, "refractive_index_at_589_nm": 1.88, "refractive_index_at_589_nm_by_polarisation": {"at 18° from b": 1.53, "nearly perpendicular to the bc plane": 1.89, "at 7° from c": 2.17}, "birefringence_at_long_wavelengths": 0.511, "birefringence_at_589_nm": 0.64, "abbe_number": 12, "onset_of_direct_absorption_at_1_per_μm_eV": 3.51, "onset_above_band_gap_eV": 0.0, "onset_of_direct_absorption_at_10_per_μm_eV": 3.53, "direct_absorption_at_589_nm_per_μm": 0, "efficiency_of_an_ideal_solar_cell_0.5_μm_thick_by_direct_absorption_percent": 1.2}, "structure": {"cell": {"a": 6.141, "b": 6.883, "c": 14.126, "alpha": 106.61, "beta": 92.55, "gamma": 102.85}, "sites": [["C", "2i", -0.006, 0.2405, 0.1589], ["C", "2i", 0.0907, 0.7628, 0.9403], ["C", "2i", 0.0732, 0.7648, 0.5031], ["C", "2i", 0.1212, 0.2708, 0.6873], ["C", "2i", 0.1336, 0.776, 0.7672], ["C", "2i", 0.1117, 0.7942, 0.3377], ["C", "2i", 0.1603, 0.3029, 0.5219], ["C", "2i", 0.1892, 0.791, 0.6016], ["C", "2i", 0.2073, 0.8111, 0.4313], ["C", "2i", 0.228, 0.2819, 0.7864], ["C", "2i", 0.2544, 0.3217, 0.6159], ["C", "2i", 0.4058, 0.7571, 0.0395], ["H", "2i", 0.1061, 0.2212, 0.831], ["H", "2i", 0.1158, 0.2484, 0.3385], ["H", "2i", 0.219, 0.8362, 0.284], ["H", "2i", 0.2733, 0.3426, 0.4697], ["H", "2i", 0.3136, 0.7972, 0.7789], ["H", "2i", 0.3125, 0.4427, 0.829], ["H", "2i", 0.323, 0.6055, 0.0471], ["H", "2i", 0.3572, 0.1932, 0.7765], ["H", "2i", 0.3821, 0.8824, 0.1026], ["H", "2i", 0.3875, 0.8659, 0.4506], ["H", "2i", 0.4353, 0.3759, 0.6348], ["H", "2i", 0.4166, 0.2307, 0.9679], ["O", "2i", 0.026, 0.25, -0.0065], ["O", "2i", 0.3124, 0.7778, 0.9485], ["O", "2i", 0.3938, 0.8298, 0.6197], ["N", "2i", 0.0515, 0.7686, 0.6751], ["Cl", "2i", 0.2811, 0.2739, 0.1794]], "relaxed_in": "r²SCAN+rVV10", "starting_structure": "a measured one from the Crystallography Open Database"}, "ground_state": {"method": "r²SCAN+rVV10", "program": "dft", "energy_above_hull_meV_per_atom": 240, "magnetic_order": "none"}, "notes_on_the_results": {"notes": ["Every transition is moved up by 0.78 eV, which makes the least direct gap 3.51 eV, as in HSE06. That is also its band gap.", "The transition across r²SCAN+rVV10's least direct gap, at the zone-boundary point k = (0, 0.5, −0.5), is allowed: its Kane energy 2|p|²/m is 1.60 eV, as a mean over polarisations.", "Some polarisation reaches 1 per μm at 3.51 eV, and at 4.11 eV all of them do, a spread of 0.60 eV. The first polarisation lies at 7° from c and the last at 36° from a, 80° apart.", "Up to 11 eV, the mean ε₂, smoothed by 0.1 eV, has 6 peaks, of which the lowest in energy and the most prominent are 3.7 at 3.7 eV, 2.8 at 4.6 eV, 3.2 at 6.0 eV and 1.3 at 7.5 eV.", "The remaining notes are on the crystal's structure and ground state.", "Its volume ends 9% smaller than in the measured structure from which it began. The calculation leaves out thermal and zero-point expansion."]}, "run_times": {"this_property": ["HSE06 single point with band energies (58 atoms, 24 k-points, bands at 4 k-points): 37 s on 32 vCPUs (Intel Xeon).", "r²SCAN+rVV10 single point with independent-particle optics (58 atoms, 32 k-points, 227 bands, k·p interpolation between the k-points): 1.7 min on 16 vCPUs (Intel Xeon).", "r²SCAN+rVV10 single point with independent-particle optics (58 atoms, 32 k-points, 1 k-point for the optics, 81 empty bands): 25 s on 16 vCPUs (AMD EPYC).", "Together these used 54 vCPU-minutes."]}}